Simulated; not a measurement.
{"material": "amorphous Ta₆₄Si₂₃Hf₁₃ oxide", "nominal_atomic_percent": {"Hf": 3.92, "O": 69.88, "Si": 6.93, "Ta": 19.28}, "how_its_cells_were_made": "The learned potential PET-MAD-S 1.6 cooled 6 melts of about 102 atoms (starting temperature 4300 to 4400 K) at 94 to 97 K/ps, with its pressure corrected to DFT's, to 45% of their starting temperature, and then to 300 K in a few ps. VASP, in r²SCAN+rVV10 without spin, then relaxed each glass's atoms and volume at 0 K. Springs kept the hot anions from pairing. So fast a quench leaves more disorder than a real glass has, and the composition may really crystallise or unmix.", "cell": "Number 5 of 6. One cell's values scatter about the glass's.", "atoms_in_the_cell": {"Hf": 4, "O": 72, "Si": 7, "Ta": 20}, "structure": {"method": "A learned potential's quench, last relaxed in r²SCAN+rVV10 by our DFT code.", "cubic_cell_side_angstrom": 10.998, "positions_angstrom": {"Hf": [[4.39, 3.19, 9.66], [8.48, 7.67, 2.93], [3.74, 8.31, 3.07], [8.45, 0.25, 2.11]], "O": [[9.79, 8.17, 7.41], [5.71, 9.56, 9.46], [5.01, 9.3, 4.49], [4.53, 1.35, 3.03], [9.88, 6.97, 1.57], [0.71, 4.48, 4.54], [6.84, 7.15, 4.09], [1.5, 10.82, 0.35], [2.06, 2.2, 4.75], [8.14, 4.68, 8.36], [6.98, 3.59, 3.55], [7.5, 9.75, 3.24], [1.3, 6.48, 9.54], [0.14, 2.13, 9.42], [8.12, 10.3, 8.26], [8.7, 3.86, 1.16], [0.46, 7.02, 5.39], [3.23, 4.43, 5.44], [6.15, 5.45, 1.5], [5.29, 7.26, 10.77], [4.65, 9.77, 7.38], [0.84, 8.38, 0.31], [9.7, 8.73, 4.15], [10.16, 10.29, 1.94], [6.9, 1.74, 1.61], [3.1, 1.44, 9.62], [3.82, 6.71, 1.94], [10.33, 4.75, 10.42], [5.27, 8.96, 1.92], [2.45, 0.34, 7.69], [2.84, 7.07, 7.35], [0.11, 9.94, 9.29], [6.17, 3.22, 10.87], [2.25, 9.39, 5.78], [0.83, 10.83, 4.16], [1.34, 5.63, 1.03], [4.35, 10.81, 0.14], [8.78, 1.35, 3.78], [8.19, 6.47, 6.23], [0.67, 1.69, 6.79], [3.03, 10.03, 2.31], [9.16, 3.76, 5.18], [1.37, 4.07, 7.49], [1.35, 8.56, 3.22], [7.65, 8.09, 1.06], [3.56, 7.21, 4.75], [5.63, 1.16, 9.4], [5.7, 7.61, 6.53], [8.23, 2.35, 9.35], [3.67, 2.55, 0.7], [4.12, 5.02, 8.3], [6.35, 0.57, 4.66], [5.96, 5.19, 5.85], [7.26, 9.55, 5.94], [2.72, 9.4, 9.54], [2.32, 3.83, 9.76], [4.0, 4.92, 0.1], [7.34, 7.6, 8.49], [7.82, 2.3, 6.78], [1.78, 1.16, 2.28], [10.93, 10.27, 6.31], [7.26, 10.63, 0.37], [5.35, 2.64, 5.36], [3.73, 0.5, 5.42], [9.61, 7.12, 9.74], [3.61, 2.69, 7.61], [2.66, 3.97, 2.87], [5.96, 3.4, 8.13], [9.11, 1.39, 0.45], [10.37, 5.61, 7.22], [9.32, 6.06, 3.83], [0.69, 3.03, 0.94]], "Si": [[2.14, 3.76, 4.41], [4.86, 1.26, 4.62], [6.7, 6.61, 5.6], [4.82, 6.13, 0.82], [1.31, 9.57, 10.34], [6.52, 9.91, 4.55], [7.56, 3.2, 8.1]], "Ta": [[7.07, 1.43, 10.62], [4.66, 4.0, 6.59], [1.81, 0.54, 5.75], [0.38, 8.78, 4.88], [2.31, 4.09, 1.02], [10.89, 6.62, 0.1], [3.48, 0.83, 1.53], [6.99, 3.75, 1.66], [1.03, 10.36, 2.27], [6.59, 9.11, 7.75], [9.93, 9.87, 7.85], [3.98, 10.76, 9.11], [3.73, 8.25, 6.24], [1.71, 2.25, 8.3], [10.19, 2.96, 10.85], [7.85, 2.53, 4.86], [8.92, 6.39, 8.14], [6.16, 8.89, 0.36], [10.25, 5.42, 5.26], [2.22, 5.48, 8.36]]}}, "density": {"method": "The volume that VASP's r²SCAN+rVV10 gave after the learned potential's quench.", "known_error": "It was 4% from the measured density (root mean square) in 45 oxide glasses and dense films.", "g_per_cm3": 7.09}, "thermal_conductivity": {"method": "Calculated by the harmonic theory of Allen and Feldman, in r²SCAN+rVV10 without spin, by our plane-wave PAW DFT code. That relaxed the cell's atoms again at its volume, to 0.003 eV/Å, and found its force constants by perturbation theory, at 500 eV and Γ. They were interpolated to 4×4×4 wavevectors, with the long-ranged forces of the Born charges. A mode's diffusivity sums its couplings to the others by the heat flux, and we gave that sum's delta function a Gaussian's standard deviation of 1.2 meV, which is four spacings of the lower half of the modes. The modes have Bose–Einstein statistics, and the structure is frozen at every temperature. Anharmonicity, the long free paths of sound waves, any electrons' heat and a film's interfaces are left out.", "known_error": "It usually reads low, and it failed its check on films. For about 55 bulk oxide glasses at room temperature, it gave a median 0.8 of the measured value, and 0.65 to 1.1 for eight in ten. About a quarter of those were measured as diffusivities, which we multiplied by our own heat capacities. For 19 oxide and nitride films the median was 0.8 too, but that range was 0.5 to 1.6, and it predicted the changes between one laboratory's films no better than assuming none. In–Zn and In–Ga–Zn oxides read 0.45 to 0.75, and no oxide of Hf or Zr could be checked. Other temperatures are nearly unchecked, and the cold values can be much lower still, as Si₃N₄'s was at 100 K.", "cautions": ["Some of these results are doubtful; see the notes after them."], "at_300_k_w_per_m_k": 0.651, "along_x_y_and_z_at_300_k_w_per_m_k": [0.641, 0.622, 0.691], "by_temperature_w_per_m_k": {"100 K": 0.33, "150 K": 0.447, "200 K": 0.534, "250 K": 0.6, "300 K": 0.651, "400 K": 0.722, "500 K": 0.766, "600 K": 0.794}, "notes_on_the_results": {"cautions": ["In this cell, some interpolated modes away from Γ are imaginary, and are left out."]}}, "dielectric_response": {"method": "Perturbation theory in r²SCAN+rVV10 by our DFT code, on a shifted 2×2×2 mesh, with the ions' part from the harmonic modes at Γ. One soft mode can dominate that part in a cell.", "known_error": "These weren't themselves checked against measurements. In 356 oxide cells both constants were a median 2% above those of a method in VASP, whose static constant erred by about 25% against measured oxides. That one was 1.6 to 1.8 times too high for five of nine films with much La or Zr, and only 0.4 to 0.6 of the four highest measured constants, those of Nb₂O₅, SrTa₂O₆, LaLuO₃ and a bismuth borate.", "electronic_dielectric_constant": 4.0, "static_dielectric_constant": 16.7, "mean_born_charges_e": {"Hf": 5.26, "O": -2.31, "Si": 3.99, "Ta": 5.87}}, "run_times": ["r²SCAN+rVV10 relaxation, perturbation theory with a field and Allen–Feldman sums in our DFT code (103 atoms): 647 s on 16 vCPUs (AMD EPYC)."]}